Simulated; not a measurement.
{"formula": "HoAgSn", "space_group": "P6_3mc", "property": "Seebeck coefficient against doping and temperature", "of": {"carriers": "holes"}, "method": {"name": "Boltzmann equation at a constant relaxation time, on HSE06's bands without spin–orbit coupling, as our own script fitted them to its levels and r²SCAN's", "program": "Our DFT code and BoltzTraP2 26.3.1", "known_error": "In our tests on five undoped semimetals at 300 K, it had the wrong sign in two, and missed the measured coefficients by 8 to 79 μV/K, while it gave another, Fe₂VAl, a false gap of about 1 eV. In later tests with our DFT code on ScAs and WSi₂, whose bands overlap by over 1 eV, it had the right signs, and missed their small coefficients by up to 7 μV/K. Our only test on a doped crystal whose bands overlap by over 0.1 eV in r²SCAN was Cu₃SbSe₄, which is really a semiconductor, and there it missed measured coefficients by up to 370 μV/K. Those tests were with spin–orbit coupling."}, "notes": ["Each mass is that of one parabolic band with as many holes and the same conductivity or Seebeck coefficient. Those are of the holes alone, and count the undoped crystal's own among them.", "The values without an axis are for grains of all orientations side by side.", "While one sign of carrier conducts, the coefficient depends on how the relaxation time changes with energy, and not on its length. The second set of values has scattering in proportion to the density of states, which in doped crystals missed measurements by more, nearly always falling short, and sometimes had the wrong sign. Among undoped semimetals it had the measured sign in CoSi, NbP, NbAs, TaAs and ScAs, but on r²SCAN's bands not in Fe₂VAl.", "Doping only moves the Fermi level in the static crystal's bands, which is crude at 10²¹ per cm³. Phonon drag and polarons are left out, and whether the crystal can be so doped or so heated isn't calculated.", "The remaining notes are on the crystal's structure and ground state.", "Ho is calculated as trivalent, with its 4f electrons held in the core, so their moment and levels are left out. Its PAW file is pslibrary's, regenerated with an added f projector that was set by agreement with VASP.", "The ground state's values with spin–orbit coupling are our DFT code's without it, plus the changes that VASP finds in r²SCAN, since our DFT code can't add it with our PAW files that hold 4f electrons in the core."], "caution": "Some of these results are doubtful; see the notes after them.", "values": {"net_doping_per_cm3": [1e+18, 1e+19, 1e+20, 1e+21], "seebeck_coefficient_microvolt_per_K": {"300 K": [-10, -10, -10, 6], "600 K": [-20, -20, -19, 11], "900 K": [-26, -26, -24, 15]}, "seebeck_coefficient_with_scattering_by_density_of_states_microvolt_per_K": {"300 K": [8, 8, 9, -32], "600 K": [20, 20, 21, -31], "900 K": [26, 26, 25, -23]}, "seebeck_coefficient_by_axis_microvolt_per_K": {"a": {"300 K": [-10, -10, -10, 3], "600 K": [-20, -20, -19, 6], "900 K": [-26, -26, -25, 8]}, "c": {"300 K": [-10, -10, -9, 17], "600 K": [-19, -19, -16, 32], "900 K": [-24, -24, -19, 44]}}, "conductivity_over_relaxation_time_1e18_per_ohm_m_s": {"300 K": [88, 88, 85, 75], "600 K": [88, 88, 85, 77], "900 K": [89, 89, 86, 80]}, "conductivity_over_relaxation_time_by_axis_1e18_per_ohm_m_s": {"a": {"300 K": [110, 110, 110, 88], "600 K": [110, 110, 110, 90], "900 K": [110, 110, 110, 94]}, "c": {"300 K": [42, 42, 40, 48], "600 K": [43, 42, 41, 49], "900 K": [45, 44, 44, 51]}}, "undoped_seebeck_coefficient_microvolt_per_K": {"300 K": -10, "600 K": -20, "900 K": -26}, "undoped_seebeck_coefficient_with_scattering_by_density_of_states_microvolt_per_K": {"300 K": 8, "600 K": 20, "900 K": 26}, "undoped_seebeck_coefficient_by_axis_microvolt_per_K": {"a": {"300 K": -11, "600 K": -20, "900 K": -26}, "c": {"300 K": -10, "600 K": -19, "900 K": -25}}, "undoped_conductivity_over_relaxation_time_1e18_per_ohm_m_s": {"300 K": 88, "600 K": 88, "900 K": 89}, "undoped_conductivity_over_relaxation_time_by_axis_1e18_per_ohm_m_s": {"a": {"300 K": 110, "600 K": 110, "900 K": 110}, "c": {"300 K": 42, "600 K": 43, "900 K": 45}}, "undoped_carriers_of_each_sign_per_cm3": {"300 K": 4.1e+20, "600 K": 4.2e+20, "900 K": 4.6e+20}, "fermi_level_below_the_valence_band_top_eV": {"300 K": [0.78, 0.78, 0.81, 1.11], "600 K": [0.79, 0.79, 0.81, 1.1], "900 K": [0.8, 0.81, 0.83, 1.09]}, "conductivity_mass_in_electron_masses": {"300 K": [0.21, 0.21, 0.22, 0.38], "600 K": [0.22, 0.22, 0.22, 0.37], "900 K": [0.23, 0.23, 0.24, 0.38]}, "seebeck_mass_in_electron_masses": {"300 K": [0.23, 0.23, 0.23, 0.2], "600 K": [0.22, 0.22, 0.22, 0.25], "900 K": [0.21, 0.21, 0.21, 0.31]}, "highest_power_factor_over_relaxation_time_1e10_W_per_m_K2_s": {"300 K": 0.25, "600 K": 1.0, "900 K": 1.9}, "doping_at_that_power_factor_per_cm3": {"300 K": 1e+21, "600 K": 1e+21, "900 K": 1e+21}, "seebeck_coefficient_at_that_power_factor_microvolt_per_K": {"300 K": 6, "600 K": 11, "900 K": 15}, "overlap_of_these_bands_eV": 0.99}, "structure": {"cell": {"a": 4.684, "c": 7.384}, "sites": [["Ho", "2a", 0, 0, 0], ["Ag", "2b", "1/3", "2/3", 0.1812], ["Sn", "2b", "1/3", "2/3", 0.7793]], "relaxed_in": "r²SCAN", "starting_structure": "a calculated one from the Materials Project"}, "ground_state": {"method": "r²SCAN", "program": "our DFT code", "energy_above_hull_meV_per_atom": 0, "magnetic_order_without_4f_moments": "none"}, "notes_on_the_results": {"notes": ["The bands are r²SCAN's, corrected by a fit to HSE06's own levels at 78 k-points. Near the edges the fit misses a point that is left out of it by about 15 meV, on average.", "The bands have an overlap of 0.99 eV, against an overlap of 0.89 eV in r²SCAN. A narrow gap or an overlap can change much with the method, and these results with it. The 4f electrons of Ho are held in the core. That leaves out their moments, which would scatter the carriers, and their levels, which may lie in the gap and trap them.", "Within 0.3 eV of their top, the valence bands have maxima at a point near k = (0, 0, 0.12) (2 valleys, shared by 2 bands). Here k is in the reciprocal axes of the conventional cell. Valleys with a barrier of under 15 meV between them count as one.", "These bands leave out spin–orbit coupling, which our DFT code can't give with the PAW files that we made to hold 4f in the core. It would change the coefficient wherever it splits or moves a band's edge, and may well split the holes', which several bands share. In VASP's r²SCAN, the bands have an overlap of 0.88 eV with it, and an overlap of 0.88 eV without.", "BoltzTraP2 interpolated the bands from 664 k-points that symmetry leaves distinct, and misses further points in and around the overlap by about 2 meV.", "If the real crystal has a gap, even HSE06 may leave it too narrow or closed, since the structure was relaxed without one, which can move the bonds that set it.", "The undoped crystal's own electrons and holes change the coefficient by 10 μV/K or more up to 10²⁰ per cm³ at 300 K, up to 10²⁰ at 600 K and up to 10²¹ at 900 K, and the second set's often at heavier doping and lower temperature too. Those values, of which some even have their sign reversed, hang on the overlap, and on giving electrons and holes the same relaxation time.", "The undoped values hang on the overlap, and the coefficient above all on the assumption that electrons and holes have the same relaxation time. At 300, 600 and 900 K the two sets disagree even in its sign, so the bands alone don't settle it.", "The highest power factor is sought among the dopings of 10¹⁷ to 10²¹ per cm³ that give the coefficient the carriers' own sign, and leave the Fermi level within 0.5 eV of the overlap. At 300, 600 and 900 K it is still rising at one of those limits. At 300, 600 and 900 K its coefficient is under 100 μV/K in size, so the carriers' own conduction of heat would leave a poor thermoelectric.", "The remaining notes are on the crystal's structure and ground state.", "Learned potentials relaxed some other structures of this formula and put them higher, and DFT didn't calculate them, so one may still be lower."]}, "run_times": {"this_property": ["Our DFT code, r²SCAN single point with band energies, 6 runs (6 atoms, 486 k-points): from 8 s (bands at 8 k-points) to 23 s (bands at 244 k-points) on 4 vCPUs (AMD EPYC), summing to 83 s.", "Our DFT code, r²SCAN single point with band energies (6 atoms, 486 k-points, bands at 248 k-points): 12 s on 16 vCPUs (Intel Xeon).", "Gaussian-process model of a hybrid's correction to the bands, 4 runs: 1 to 2 s each on 4 vCPUs (Intel Xeon), summing to 5 s.", "Our DFT code, HSE06 single point with band energies, 3 runs (6 atoms, 75 k-points, light settings): from 1.8 min (bands at 20 k-points) to 2.6 min (bands at 28 k-points) on 16 vCPUs, summing to 6.2 min.", "BoltzTraP2, band interpolation and Boltzmann transport (6 atoms, 11 bands, 664 irreducible k-points): 26 s on 4 vCPUs (Intel Xeon).", "BoltzTraP2, band interpolation and search for valleys (6 atoms, 11 bands, 664 irreducible k-points): 19 s on 4 vCPUs (Intel Xeon).", "Together these used 1.9 vCPU-hours."]}}